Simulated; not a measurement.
{"formula": "AcRh2O6", "space_group": "P-31m", "property": "magnetic ground state among collinear orders", "method": {"name": "r²SCAN", "program": "dft", "known_error": "On insulators without a U in our tests, it told rightly whether a magnet has a net moment or is an antiferromagnet in 124 of 135, missed measured ordered moments by 0.4 μB on average, and gave an order to 9 of 22 that really have none."}, "notes": ["The moments are spins alone, and a site's is that within a sphere whose radius is about 0.4 of its atom's shortest bond. That holds only a third to three quarters of a 4d or 5d ion's spin.", "The values with spin–orbit coupling rest on a further run, with no atom moved and the spins started along c. All the others leave it out.", "The magnetic orders were compared without spin–orbit coupling, which is strong on Rh, and can change which is lowest."], "caution": "Some of these results are doubtful; see the notes after them.", "structure": {"cell": {"a": 5.217, "c": 5.321}, "sites": [["Rh", "2c", "1/3", "2/3", 0], ["Ac", "1b", 0, 0, 0.5], ["O", "6k", 0.3736, 0, 0.2023]], "relaxed_in": "r²SCAN", "starting_structure": "a calculated one from the Alexandria database"}, "values": {"magnetic_order": "antiferromagnetic", "kind_of_order_is_decided_in_this_method": true, "net_moment_μB_per_formula_unit": 0.0, "site_moments_μB": {"Rh": [0.68, -0.68], "O": [0.18, -0.18]}, "with_spin_orbit": {"sizes_of_spin_moments_μB": {"Rh": 0.67, "O": 0.17}}, "without_it_on_the_same_k_points": {"sizes_of_spin_moments_μB": {"Rh": 0.68, "O": 0.18}}, "list_of_orders": [{"order": "the ground state's order (spins opposed in none of the Rh–Rh pairs at 3.01 Å, all at 5.32 Å and none at 6.02 Å)", "energy_meV_per_magnetic_atom": -4.8}, {"order": "parallel spins", "energy_meV_per_magnetic_atom": 0}, {"order": "spins opposed in 1/3 of the Rh–Rh pairs at 3.01 Å, none at 5.32 Å and all at 6.02 Å", "energy_meV_per_magnetic_atom": 48}, {"order": "spins opposed in 1/3 of the Rh–Rh pairs at 3.01 Å, none at 5.32 Å and 2/3 at 6.02 Å", "energy_meV_per_magnetic_atom": 48}]}, "ground_state": {"method": "r²SCAN", "program": "dft", "energy_above_hull_meV_per_atom": 65}, "notes_on_the_results": {"notes": ["By their coarse meshes of k-points, the list's energies can be several meV off.", "Spins are parallel out to 5.22 Å, and opposed in all of the Rh–Rh pairs at 5.32 Å and in none at 6.02 Å. The spins form alternating (001) layers, 5.3 Å apart.", "This is the lowest state found from ten collinear starts. The list's distances and energies, per Rh, are from rougher runs with fewer k-points, on the structure relaxed from parallel spins. With the full k-points, and relaxed only where that promised a gain, this state lies 4.8 meV per Rh below parallel spins. Relaxing this order promised next to no gain, so its structure is the one to which the parallel start relaxed. The list leaves out further states, from +52 up.", "Without a U, the gap in r²SCAN of a compound with moments on an open d shell can be several times too narrow."]}}